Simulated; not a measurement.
{"formula": "Mg2GeO4", "space_group": "Fd-3m", "property": "electric field gradients and quadrupole couplings", "method": {"name": "r²SCAN", "program": "dft", "known_error": "In our tests on 74 crystals, 83 quadrupole couplings of various elements lay typically 10% from the measured ones, and within 25% four times in five, though small ones can be far off."}, "notes": ["The gradients are for atoms at rest. Vzz is the tensor's principal value of largest size. A coupling is the size of eQVzz/h, for the isotope's tabulated quadrupole moment Q (Stone, IAEA, INDC(NDS)-0833, 2021).", "The remaining notes are on the crystal's structure and ground state.", "The measured crystal that matches it was made under high pressure, and may be only metastable at normal pressure.", "The gap in r²SCAN is typically 20 to 30% too narrow, by our tests."], "caution": "The crystal's structure or ground state is in some doubt; see the notes after the results.", "structure": {"origin_choice": 2, "cell": {"a": 8.248}, "sites": [["Mg", "16c", 0, 0, 0], ["Ge", "8b", 0.375, 0.375, 0.375], ["O", "32e", 0.2502, 0.2502, 0.2502]], "relaxed_in": "r²SCAN", "starting_structure": "a measured one from the Crystallography Open Database"}, "values": {"sites": {"Mg": {"Vzz_1e21_V_per_m2": 0.94, "asymmetry": 0.0, "Vzz_axis": "along ⟨111⟩", "isotope": "25Mg", "quadrupole_coupling_size_MHz": 4.5, "highest_NQR_line_MHz": 1.35}, "Ge": {"Vzz_1e21_V_per_m2": 0.0}, "O": {"Vzz_1e21_V_per_m2": 11.3, "asymmetry": 0.0, "isotope": "17O", "quadrupole_coupling_size_MHz": 6.99, "highest_NQR_line_MHz": 2.1}}}, "ground_state": {"method": "r²SCAN", "program": "dft", "energy_above_hull_meV_per_atom": 0, "magnetic_order": "none"}, "notes_on_the_results": {"notes": ["The remaining notes are on the crystal's structure and ground state.", "Learned potentials relaxed some other structures of this formula and put them higher, and DFT didn't calculate them, so one may still be lower."]}, "run_times": {"this_property": ["r²SCAN single point with electric field gradients (14 atoms, 7×7×7 k-mesh): 3 s on 4 vCPUs (AMD EPYC)."]}}